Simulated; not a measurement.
{"formula": "ScFeC", "space_group": "Cmmm", "property": "altermagnetism and spin splitting", "method": {"name": "r²SCAN", "program": "dft", "known_error": "Its classing of a given order agreed with a second analysis for all 137 antiferromagnets in our tests, so it is as sure as the calculated order and structure."}, "notes": ["The remaining notes are on the crystal's structure and ground state.", "r²SCAN puts the magnetic metals Cr, Fe and Co too low in energy beside many of their compounds, so one that has been made can seem unstable, most of all where that element is among its competing phases.", "r²SCAN can give a metal moments that are too large, or that the real one lacks, and can choose the wrong order."], "caution": "The crystal's structure or ground state is in some doubt; see the notes after the results.", "values": {"is_altermagnet": false, "largest_spin_moment_within_a_sphere_μB": 1.98}, "structure": {"cell": {"a": 6.18, "b": 7.897, "c": 3.138}, "sites": [["Sc", "4i", 0, 0.2971, 0], ["Fe", "4h", 0.1957, 0, 0.5], ["C", "2a", 0, 0, 0], ["C", "2c", 0.5, 0, 0.5]], "relaxed_in": "r²SCAN", "starting_structure": "a calculated one from the Alexandria database"}, "ground_state": {"method": "r²SCAN", "program": "dft", "energy_above_hull_meV_per_atom": 161, "magnetic_order": "antiferromagnetic"}, "notes_on_the_results": {"notes": ["In the calculated order, spins are opposed in all of the Fe–Fe pairs at 2.42 Å and in all at 3.14 Å. The real crystal's pattern can be another.", "It isn't an altermagnet, since a translation takes one spin's atoms to the other's, which makes the two spins' bands the same at every k-point. None of the orders that were searched is one.", "The remaining notes are on the crystal's structure and ground state.", "In its magnetic order, a distortion shifts atoms by up to 0.02 Å, which is averaged out in the structure that is given."]}}